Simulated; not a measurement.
{"formula": "Sr2IrO4", "space_group": "I4_1/acd", "property": "magnetic moments under pressure", "method": {"name": "r²SCAN, from cells of slightly less and more volume with the shape and atoms relaxed, at 0 K", "program": "The DFT code (and the DFT code for the ground state's spin–orbit coupling)", "known_error": "In our tests of r²SCAN on three strongly magnetic metals, the net moment's fall with pressure was within 12% of the measured one in two of them, but three times too small in YFe₂, and in 29 crystals whose d ln m/d ln V was 1 or more, another meta-GGA found no magnetic order in half, and typically differed by a factor of two in the rest."}, "notes": ["The values leave out spin–orbit coupling.", "The remaining notes are on the crystal's structure and ground state.", "Without a U, r²SCAN can turn an insulating oxide or halide with moments into a metal.", "The magnetic orders were compared without spin–orbit coupling, which is strong on Ir, and can change which is lowest.", "r²SCAN can give a metal moments that are too large, or that the real one lacks, and can choose the wrong order."], "caution": "The crystal's structure or ground state is in some doubt; see the notes after the results.", "values": {"log_moment_slope_with_log_volume": null, "hydrostatic_bulk_modulus_GPa": 143}, "measured": ["The measured bulk modulus is 162 GPa, at 20 K, by x-ray diffraction under pressure, on a powder (Samanta et al., arXiv:1912.07330, 2019).", "Crystals usually soften as they warm, so a modulus that is measured at room temperature tends to lie below the true one at 0 K.", "Measured: bulk modulus 162 GPa (20 K, synchrotron powder XRD in a diamond anvil cell with helium)."], "structure": {"origin_choice": 2, "cell": {"a": 5.477, "c": 25.912}, "sites": [["Sr", "16d", 0, 0.25, 0.0504], ["Ir", "8a", 0, 0.25, 0.375], ["O", "16d", 0, 0.25, 0.2953], ["O", "16f", 0.1954, 0.4454, 0.125]], "relaxed_in": "r²SCAN", "starting_structure": "a measured one from the Crystallography Open Database"}, "ground_state": {"method": "r²SCAN", "program": "The DFT code, and the DFT code for spin–orbit coupling, in r²SCAN's locally collinear form", "energy_above_hull_meV_per_atom": 7, "magnetic_order": "ferromagnetic", "kind_of_order_is_decided_in_this_method": false}, "notes_on_the_results": {"notes": ["With 2% less and more volume (steps of 0.02 in ln V), and the shape and atoms relaxed, in the same magnetic order, the pressure changes by +3.01 and −2.72 GPa, which is a bulk modulus of 143 GPa. Each 1% of volume changes a by 0.33% and c by 0.33%.", "The remaining notes are on the crystal's structure and ground state.", "The magnetic order is undecided, since the lowest states are too close to rank with confidence.", "The Ir ions lie on a symmetry axis and, by a rough count from the net moment, may have their d level partly filled. Uniform strains that split it led to no clearly lower state, but no run started from a Jahn–Teller distortion that alternates from ion to ion. So r²SCAN could have missed a gap that needs such a distortion, or an order of the orbitals or charges.", "The ground state's Fermi level lies about 0.7 eV below a gap of about 0.8 eV, with 4 holes between them for every 28 atoms.", "Spin–orbit coupling takes the ground state's largest spin moment from 0.45 to 0.20 μB.", "The run with the coupling was started afresh, and also from larger moments. The starts ended within 0.1 meV per atom of each other, and the first is given.", "With spin–orbit coupling, Ir's spin density can point many ways within each atom, and r²SCAN has no unique form for that. The run with it takes the locally collinear form, which follows the spin's direction at each point. The gap and Ir's spin can depend strongly on that choice, and on the code. The projected form, which is the DFT code's default and takes only the spin along one axis, tends to give narrower gaps, and the multicollinear form wider ones. None is known to be the most accurate."]}, "run_times": {"this_property": ["r²SCAN relaxation in a fixed cell, 5 runs (28 atoms, 243 k-points, spin-polarised): from 43 s (2 steps) to 4.8 min (5 steps) on 16 vCPUs, summing to 9.4 min."]}}